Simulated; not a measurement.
{"formula": "Sr2ZnHfS5", "space_group": "Cmc2_1", "property": "effective masses", "method": {"name": "r²SCAN without spin–orbit coupling or phonons, as the bare bands' conductivity masses, averaged over each edge's carriers at 300 K", "program": "The DFT code and BoltzTraP2 26.3.1", "known_error": "In our tests against HSE06 with spin–orbit coupling, r²SCAN's mean masses were 8% off for the electrons of 12 semiconductors and 13% off for the holes of nine, which were mostly too light."}, "notes": ["A carrier's mass is the harmonic mean over directions.", "The distance to the next band is the least at one k-point, among the states within 0.1 eV of the edge.", "Coordinates of k are in the reciprocal axes of the conventional cell.", "The remaining notes are on the crystal's structure and ground state.", "The gap in r²SCAN is typically 20 to 30% too narrow, by our tests."], "values": {"electron_mass_mₑ": 0.54, "electron_masses_by_direction_mₑ": {"along a": 0.23, "along c": 0.97, "along b": 4.9}, "electron_density_of_states_mass_mₑ": 0.9, "effective_density_of_conduction_states_at_300_K_per_cm3": 2.1e+19, "conduction_bottom_at": "zone-boundary point k = (0, 1, 0)", "distance_to_the_next_conduction_band_eV": 0.27, "hole_mass_mₑ": 1.0, "hole_masses_by_direction_mₑ": {"along c": 0.78, "along a": 1.0, "along b": 1.7}, "hole_density_of_states_mass_mₑ": 1.2, "effective_density_of_valence_states_at_300_K_per_cm3": 3.1e+19, "valence_top_at": "Γ", "distance_to_the_next_valence_band_eV": 0.0}, "structure": {"cell": {"a": 3.875, "b": 17.241, "c": 12.283}, "sites": [["Sr", "4a", 0, 0.1078, 0], ["Sr", "4a", 0, 0.1255, 0.3705], ["Zn", "4a", 0, 0.4447, 0.237], ["Hf", "4a", 0, 0.2109, 0.6643], ["S", "4a", 0, 0.0612, 0.6338], ["S", "4a", 0, 0.2845, 0.0247], ["S", "4a", 0, 0.3037, 0.3048], ["S", "4a", 0, 0.3539, 0.6794], ["S", "4a", 0, 0.4999, 0.4023]], "relaxed_in": "r²SCAN", "starting_structure": "a calculated one from the Alexandria database"}, "ground_state": {"method": "r²SCAN", "program": "dft", "energy_above_hull_meV_per_atom": 24, "magnetic_order": "none"}, "run_times": {"this_property": ["r²SCAN single point with band energies, 6 runs (18 atoms, 24 k-points): from 17 s (bands at 34 k-points) to 52 s (bands at 320 k-points) on 16 vCPUs (AMD EPYC), summing to 3.7 min.", "BoltzTraP2, band interpolation and Boltzmann transport (18 atoms, 7 bands, 511 irreducible k-points): 10 s on 4 vCPUs (AMD EPYC).", "Together these used 60 vCPU-minutes."]}}